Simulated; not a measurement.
{"formula": "MgZnTe2", "space_group": "Cm", "property": "dielectric response", "method": {"name": "r²SCAN perturbation theory for the field, and r²SCAN+rVV10 finite displacements for the vibrations, at 0 K", "program": "dft", "known_error": "In our tests against measurements, in r²SCAN, electronic permittivities of main-group and closed-shell compounds were typically 4% too high (65 crystals), and static ones under 20 were 4% off (85, mostly measured at room temperature)."}, "notes": ["The indices and the reflectance, at normal incidence, hold well below the gap and above the vibrations, and the polarisability is by Clausius and Mossotti's relation. A single permittivity is a mean over directions, and the single index and the reflectance follow from the mean electronic permittivity. The principal indices are listed lowest first, and the birefringence is their spread.", "Tensors have x along a and y in the plane of a and b, and a Born tensor is that of the atom at its site's listed position, with a row for each direction of the field. An element's sites are numbered in the structure's order.", "The listed frequencies are harmonic, at Γ and transverse, with each degenerate set given once. Stability away from Γ wasn't calculated.", "The static permittivity is for a cell that keeps its shape, so it leaves out any part from a piezoelectric strain.", "The values leave out spin–orbit coupling.", "The remaining notes are on the crystal's structure and ground state.", "The gap in r²SCAN+rVV10 is typically 20 to 30% too narrow, by our tests.", "With spin–orbit coupling a gap in r²SCAN+rVV10 is usually too narrow, so it needn't be nearer the real one than the gap without."], "caution": "The crystal's structure or ground state is in some doubt; see the notes after the results.", "structure": {"cell": {"a": 16.352, "b": 4.411, "c": 7.682, "beta": 117.47}, "sites": [["Mg", "2a", 0, 0, 0], ["Mg", "2a", 0.2435, 0, 0.9087], ["Zn", "2a", 0.4933, 0, 0.4899], ["Zn", "2a", 0.7493, 0, 0.4176], ["Te", "2a", 0.0528, 0, 0.7055], ["Te", "2a", 0.3096, 0, 0.3157], ["Te", "2a", 0.5658, 0, 0.2431], ["Te", "2a", 0.8096, 0, 0.8002]], "relaxed_in": "r²SCAN+rVV10", "starting_structure": "a calculated one from the Alexandria database"}, "values": {"static_permittivity": 8.72, "electronic_permittivity": 6.22, "ionic_permittivity": 2.5, "refractive_index": 2.49, "principal_refractive_indices": [2.464, 2.499, 2.517], "birefringence": 0.054, "reflectance_below_the_gap": 0.183, "electronic_polarisability_Å3_per_formula_unit": 18.6, "static_permittivity_tensor": [[8.98, 0, 0.15], [0, 8.71, 0], [0.15, 0, 8.46]], "electronic_permittivity_tensor": [[6.33, 0, 0.04], [0, 6.25, 0], [0.04, 0, 6.08]], "born_charges_e": [{"site": "Mg1", "mean": 1.92, "tensor": [[1.74, 0, 0.13], [0, 1.76, 0], [0.12, 0, 2.25]]}, {"site": "Mg2", "mean": 1.91, "tensor": [[1.93, 0, 0.03], [0, 1.73, 0], [0.03, 0, 2.08]]}, {"site": "Zn1", "mean": 2.02, "tensor": [[2.29, 0, -0.05], [0, 2.1, 0], [-0.03, 0, 1.65]]}, {"site": "Zn2", "mean": 2.02, "tensor": [[2.08, 0, 0.06], [0, 2.14, 0], [0.05, 0, 1.83]]}, {"site": "Te1", "mean": -1.96, "tensor": [[-1.78, 0, -0.1], [0, -2.15, 0], [-0.08, 0, -1.97]]}, {"site": "Te2", "mean": -1.99, "tensor": [[-2.1, 0, -0.07], [0, -2.1, 0], [-0.05, 0, -1.77]]}, {"site": "Te3", "mean": -1.97, "tensor": [[-2.27, 0, 0], [0, -1.72, 0], [-0.01, 0, -1.93]]}, {"site": "Te4", "mean": -1.93, "tensor": [[-1.9, 0, -0.01], [0, -1.76, 0], [-0.03, 0, -2.14]]}], "infrared_active_frequencies_cm-1": [38, 40, 50, 51, 52, 53, 127, 129, 131, 158, 163, 166, 168, 169, 176, 248, 249, 252, 256, 277, 280], "permittivity_that_each_adds": [0.0, 0.0, 0.01, 0.01, 0.01, 0.0, 0.0, 0.0, 0.0, 0.17, 0.3, 0.3, 0.05, 0.24, 0.32, 0.13, 0.32, 0.13, 0.2, 0.17, 0.12], "other_optical_frequencies_cm-1": [], "highest_polar_longitudinal_frequency_cm-1": 301}, "ground_state": {"method": "r²SCAN+rVV10", "program": "dft", "energy_above_hull_meV_per_atom": 23, "magnetic_order": "none"}, "notes_on_the_results": {"notes": ["Of the 2.50 that the ions add to the mean permittivity, 0.32 comes from the vibration at 176 cm⁻¹ (kinetic energy 75% Zn and 25% Te), 0.32 from that at 249 cm⁻¹ (84% Mg and 16% Te) and 0.30 from that at 166 cm⁻¹ (62% Zn and 38% Te). The lowest vibration that adds 0.1 or more is at 158 cm⁻¹ (59% Zn and 41% Te), and adds 0.17. The polar vibrations' mean frequency, weighted by what each adds and taken over inverse squares, is 193 cm⁻¹. That leaves out those under 158 cm⁻¹, which together add only 0.04.", "The lowest optical vibration's kinetic energy is 78% Te, 11% Zn and 11% Mg, and the highest one's 93% Mg.", "The remaining notes are on the crystal's structure and ground state.", "Another structure of this formula, one from Alexandria in space group I-42d, lies 7 meV per atom below the crystal."]}, "run_times": {"this_property": ["r²SCAN+rVV10 finite-difference Γ-point phonons with their ground state (8 atoms, 60 k-points): 2.0 min on 16 vCPUs (Intel Xeon).", "r²SCAN DFPT permittivity and Born charges with their ground state (8 atoms, 60 k-points, 270-point k-mesh for the density and further k-points of its own for the field's response): 78 s on 16 vCPUs (AMD EPYC).", "Together these used 53 vCPU-minutes."]}}